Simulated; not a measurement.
{"formula": "Yb2GaPO6", "space_group": "I4/m", "property": "electric field gradients and quadrupole couplings", "method": {"name": "r²SCAN", "program": "dft", "known_error": "In our tests on 74 crystals, none a known magnet or with a U, 83 quadrupole couplings lay typically 10% from the measured ones, but small ones can be far off, and in four salts with nearly degenerate d orbitals Fe's Mössbauer splittings were mostly 1.6 to 3 times too large."}, "notes": ["The gradients are for atoms at rest. Vzz is the tensor's principal value of largest size. A coupling is the size of eQVzz/h, for the isotope's tabulated quadrupole moment Q (Stone, IAEA, INDC(NDS)-0833, 2021). A site's number counts its element's sites in the structure's order.", "Spin–orbit coupling is left out, which can move the gradients at and beside Yb. In our tests it moved some heavy elements' by next to nothing, and Bi's in Bi₂Se₃ by over half.", "The gradients are those of the magnetic state, whose order, uneven filling of the orbitals or slight distortion can give a site a gradient or an asymmetry that the structure's symmetry forbids. Where it makes a site's atoms differ, the largest is given. An NQR line leaves out the hyperfine field of that order, which would split it.", "The remaining notes are on the crystal's structure and ground state.", "r²SCAN binds trivalent Yb too weakly, by about 0.6 eV for each Yb atom beyond its usual error, and divalent YbCl₂ by 0.4, in our tests against measurement.", "r²SCAN can give a metal moments that are too large, or that the real one lacks, and can choose the wrong order."], "caution": "Some of these results are doubtful; see the notes after them.", "values": {"sites": {"Yb": {"Vzz_1e21_V_per_m2": null}, "Ga": {"Vzz_1e21_V_per_m2": 1.66, "asymmetry": 0.0, "Vzz_axis": "along c (towards a neighbouring O)", "isotope": "69Ga", "quadrupole_coupling_size_MHz": 6.85, "highest_NQR_line_MHz": 3.42}, "P": {"Vzz_1e21_V_per_m2": 0.58, "asymmetry": 0.0}, "O1": {"Vzz_1e21_V_per_m2": 12.0, "asymmetry": 0.0, "isotope": "17O", "quadrupole_coupling_size_MHz": 7.43, "highest_NQR_line_MHz": 2.23}, "O2": {"Vzz_1e21_V_per_m2": 12.4, "asymmetry": 0.04, "isotope": "17O", "quadrupole_coupling_size_MHz": 7.65, "highest_NQR_line_MHz": 2.29}}}, "structure": {"cell": {"a": 5.195, "c": 7.534}, "sites": [["Yb", "4d", 0, 0.5, 0.25], ["Ga", "2a", 0, 0, 0], ["P", "2b", 0, 0, 0.5], ["O", "4e", 0, 0, 0.2676], ["O", "8h", 0.2244, 0.311, 0]], "relaxed_in": "r²SCAN", "starting_structure": "a calculated one from the Alexandria database"}, "ground_state": {"method": "r²SCAN", "program": "dft", "energy_above_hull_meV_per_atom": 365, "magnetic_order": "ferromagnetic", "kind_of_order_is_decided_in_this_method": false}, "notes_on_the_results": {"notes": ["In 10²¹ V/m², Vzz comes out as −11.0 (asymmetry 0.00) at Yb. That isn't given as a value, since the f shell may be partly filled, and this calculation can't be relied on for which of its orbitals are filled.", "By Löwdin's projections, Ga's p orbital along the axis of Vzz holds 0.43 electrons, and the two across it 0.44 each on average. These counts move charge from anions to cations, so they compare only between sites with like neighbours, and to about 0.03 electron. In our tests an imbalance of under 0.2 electron followed the gradient poorly.", "At P, O1 and O2, a coarser mesh of k-points may change the gradient by up to a quarter, or by 0.04 × 10²¹ V/m² where it is small.", "The remaining notes are on the crystal's structure and ground state.", "The magnetic order is undecided, since no order with opposed spins was tried.", "r²SCAN puts ytterbium's filled 4f states too high, which often closes a gap, and then makes its magnetic order unreliable. In that functional the crystal's electrons nearly fill whole bands, so the real one may well be a semiconductor.", "Spin–orbit coupling takes the ground state's density of states at the Fermi level from 0.75 to 1.37 per eV per atom. So large a change may come from a sharp peak, and is then unreliable.", "Its moment on Yb probably comes from its 4f states lying too high, since divalent Yb has none."]}, "run_times": {"this_property": ["r²SCAN single point with electric field gradients, 2 runs (10 atoms, spin-polarised): 49 s (12×12×12 k-mesh) and 4.1 min (16×16×16 k-mesh) on 16 vCPUs (Intel Xeon).", "r²SCAN single point (10 atoms, 10×10×10 k-mesh, spin-polarised): 39 s on 16 vCPUs (Intel Xeon).", "Together these used 89 vCPU-minutes."]}}